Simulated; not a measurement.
{"formula": "Ca2CuAuAs2", "space_group": "P-6m2", "property": "band gap", "method": {"name": "HSE06, without phonons or spin–orbit coupling, but for the values that name the coupling", "program": "dft", "known_error": "In our tests HSE06 closed several narrow gaps, of up to 0.3 eV, and an optical one of 0.75 eV. A zero can also be false where the real crystal has a lower symmetry."}, "values": {"band_gap_eV": 0.0, "band_gap_with_spin_orbit_eV": 0.0}, "structure": {"cell": {"a": 4.307, "c": 7.938}, "sites": [["Ca", "2g", 0, 0, 0.247], ["Cu", "1c", "1/3", "2/3", 0], ["Au", "1f", "2/3", "1/3", 0.5], ["As", "1d", "1/3", "2/3", 0.5], ["As", "1e", "2/3", "1/3", 0]], "relaxed_in": "r²SCAN", "starting_structure": "a calculated one from the Open Quantum Materials Database"}, "ground_state": {"method": "r²SCAN", "program": "dft", "energy_above_hull_meV_per_atom": 27, "band_gap_eV": 0.0, "band_gap_with_spin_orbit_eV": 0.0, "magnetic_order": "none"}, "notes_on_the_results": {"notes": ["The valence and conduction bands overlap, by at least 0.14 eV.", "When HSE06 is made self-consistent with spin–orbit coupling, any gap is still under 0.05 eV."]}, "run_times": {"this_property": ["HSE06 single point with band energies (6 atoms, 196 k-points, bands at 6 k-points): 35 s on 16 vCPUs (AMD EPYC).", "HSE06+SOC single point (6 atoms, 196 k-points): 2.2 min on 16 vCPUs (AMD EPYC).", "Together these used 45 vCPU-minutes."]}}